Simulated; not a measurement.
{"formula": "HgSnSe", "space_group": "P3m1", "property": "Seebeck coefficient against doping and temperature", "of": {"carriers": "electrons"}, "method": {"name": "Boltzmann equation at a constant relaxation time, on HSE06's bands with spin–orbit coupling, as our own script fitted them to its levels and r²SCAN's", "program": "The DFT code and BoltzTraP2 26.3.1", "known_error": "In our tests on five undoped semimetals at 300 K, it had the wrong sign in two, and missed the measured coefficients by 8 to 79 μV/K, while it gave another, Fe₂VAl, a false gap of about 1 eV. In later tests with the DFT code on ScAs and WSi₂, whose bands overlap by over 1 eV, it had the right signs, and missed their small coefficients by up to 7 μV/K. Our only test on a doped crystal whose bands overlap by over 0.1 eV in r²SCAN was Cu₃SbSe₄, which is really a semiconductor, and there it missed measured coefficients by up to 370 μV/K."}, "notes": ["BoltzTraP2 interpolated the bands from 554 k-points that symmetry leaves distinct, and misses further points near the edges by about 5 meV.", "Each mass is that of one parabolic band with as many electrons and the same conductivity or Seebeck coefficient. Those are of the electrons alone, and count the undoped crystal's own among them.", "The values without an axis are for grains of all orientations side by side.", "While one sign of carrier conducts, the coefficient depends on how the relaxation time changes with energy, and not on its length. The second set of values has scattering in proportion to the density of states, which in doped crystals missed measurements by more, nearly always falling short, and sometimes had the wrong sign. Among undoped semimetals it had the measured sign in CoSi, NbP, NbAs, TaAs and ScAs, but on r²SCAN's bands not in Fe₂VAl.", "Doping only moves the Fermi level in the static crystal's bands, which is crude at 10²¹ per cm³. Phonon drag and polarons are left out, and whether the crystal can be so doped or so heated isn't calculated."], "caution": "Some of these results are doubtful; see the notes after them.", "structure": {"cell": {"a": 4.23, "c": 5.324}, "sites": [["Hg", "1a", 0, 0, 0], ["Sn", "1b", "1/3", "2/3", 0.3514], ["Se", "1c", "2/3", "1/3", 0.6195]], "relaxed_in": "r²SCAN+rVV10", "starting_structure": "a calculated one from the Alexandria database"}, "values": {"net_doping_per_cm3": [1e+18, 1e+19, 1e+20, 1e+21], "seebeck_coefficient_microvolt_per_K": {"300 K": [-16, -17, -23, -33], "600 K": [-27, -28, -39, -62], "900 K": [-34, -36, -47, -82]}, "seebeck_coefficient_with_scattering_by_density_of_states_microvolt_per_K": {"300 K": [-5, -5, -6, -22], "600 K": [-6, -7, -13, -34], "900 K": [-2, -2, -10, -39]}, "seebeck_coefficient_by_axis_microvolt_per_K": {"a": {"300 K": [-1, -1, -8, -33], "600 K": [2, 0, -11, -59], "900 K": [2, 1, -12, -76]}, "c": {"300 K": [-41, -41, -44, -34], "600 K": [-72, -73, -77, -64], "900 K": [-90, -91, -96, -88]}}, "conductivity_over_relaxation_time_1e18_per_ohm_m_s": {"300 K": [47, 47, 50, 120], "600 K": [53, 54, 56, 120], "900 K": [64, 64, 66, 120]}, "conductivity_over_relaxation_time_by_axis_1e18_per_ohm_m_s": {"a": {"300 K": [43, 43, 43, 83], "600 K": [49, 49, 49, 86], "900 K": [58, 58, 58, 90]}, "c": {"300 K": [55, 55, 63, 180], "600 K": [63, 63, 71, 180], "900 K": [75, 75, 82, 180]}}, "undoped_seebeck_coefficient_microvolt_per_K": {"300 K": -16, "600 K": -27, "900 K": -34}, "undoped_seebeck_coefficient_with_scattering_by_density_of_states_microvolt_per_K": {"300 K": -5, "600 K": -6, "900 K": -2}, "undoped_seebeck_coefficient_by_axis_microvolt_per_K": {"a": {"300 K": -1, "600 K": 2, "900 K": 2}, "c": {"300 K": -41, "600 K": -72, "900 K": -90}}, "undoped_conductivity_over_relaxation_time_1e18_per_ohm_m_s": {"300 K": 47, "600 K": 53, "900 K": 64}, "undoped_conductivity_over_relaxation_time_by_axis_1e18_per_ohm_m_s": {"a": {"300 K": 43, "600 K": 49, "900 K": 58}, "c": {"300 K": 55, "600 K": 63, "900 K": 75}}, "undoped_carriers_of_each_sign_per_cm3": {"300 K": 1.9e+20, "600 K": 2.3e+20, "900 K": 2.9e+20}, "fermi_level_above_the_conduction_band_bottom_eV": {"300 K": [0.15, 0.15, 0.17, 0.35], "600 K": [0.14, 0.14, 0.17, 0.35], "900 K": [0.14, 0.14, 0.16, 0.34]}, "conductivity_mass_in_electron_masses": {"300 K": [0.2, 0.2, 0.21, 0.24], "600 K": [0.21, 0.21, 0.22, 0.25], "900 K": [0.23, 0.23, 0.23, 0.25]}, "seebeck_mass_in_electron_masses": {"300 K": [0.85, 0.85, 0.89, 1.1], "600 K": [0.95, 0.95, 0.98, 1.2], "900 K": [1.0, 1.0, 1.1, 1.2]}, "highest_power_factor_over_relaxation_time_1e10_W_per_m_K2_s": {"300 K": 13, "600 K": 45, "900 K": 81}, "doping_at_that_power_factor_per_cm3": {"300 K": 1e+21, "600 K": 1e+21, "900 K": 1e+21}, "seebeck_coefficient_at_that_power_factor_microvolt_per_K": {"300 K": -33, "600 K": -62, "900 K": -82}, "overlap_of_these_bands_eV": 0.3}, "ground_state": {"method": "r²SCAN+rVV10", "program": "dft", "energy_above_hull_meV_per_atom": 82, "magnetic_order": "none"}, "notes_on_the_results": {"notes": ["The bands are r²SCAN's, corrected by a fit to HSE06's own levels at 62 k-points. Near the edges the fit misses a point that is left out of it by about 3 meV, on average.", "The bands have an overlap of 0.30 eV, against an overlap of 0.32 eV in r²SCAN with spin–orbit coupling. A narrow gap or an overlap can change much with the method, and these results with it.", "Within 0.3 eV of their bottom, the conduction bands have minima at M (3 valleys) and at K (2 valleys, in one spin–orbit branch, 0.02 eV higher). Valleys with a barrier of under 15 meV between them count as one. Where the coupling parts the spins, a valley that is named for a point may lie beside it.", "If the real crystal has a gap, even HSE06 may leave it too narrow or closed, since the structure was relaxed without one, which can move the bonds that set it.", "The undoped crystal's own electrons and holes change the coefficient by 10 μV/K or more up to 10²⁰ per cm³ at 300 K, up to 10²⁰ at 600 K and up to 10²¹ at 900 K, and the second set's often at heavier doping and lower temperature too. Those values hang on the overlap, and on giving electrons and holes the same relaxation time.", "The undoped values hang on the overlap, and the coefficient above all on the assumption that electrons and holes have the same relaxation time.", "The highest power factor is sought among the dopings of 10¹⁷ to 10²¹ per cm³ that give the coefficient the carriers' own sign, and leave the Fermi level within 0.5 eV of the overlap. At 300, 600 and 900 K it is still rising at one of those limits. At 300, 600 and 900 K its coefficient is under 100 μV/K in size, so the carriers' own conduction of heat would leave a poor thermoelectric.", "The remaining notes are on the crystal's structure and ground state.", "Another structure of this formula, one from Alexandria in space group Cmme, lies 39 meV per atom below the crystal.", "The ground state's bands, in r²SCAN+rVV10, touch or overlap only slightly, and that functional can close a real gap.", "Spin–orbit coupling takes the ground state's density of states at the Fermi level from 0.13 to 0.15 per eV per atom."]}, "run_times": {"this_property": ["r²SCAN single point, 2 runs (3 atoms): 5 s (144 k-points) and 23 s (3,159 k-points) on 4 vCPUs (AMD EPYC).", "r²SCAN single point with band energies, 4 runs (3 atoms, 486 k-points): from 8 s (bands at 35 k-points) to 30 s (bands at 887 k-points) on 4 vCPUs (AMD EPYC), summing to 63 s.", "r²SCAN+SOC single point with band energies, 5 runs (3 atoms, 800 k-points): from 11 s (bands at 60 k-points) to 19 s (bands at 129 k-points) on 16 vCPUs (AMD EPYC), summing to 75 s.", "r²SCAN+SOC single point with band energies (3 atoms, 800 k-points, bands at 17 k-points): 20 s on 4 vCPUs (AMD EPYC).", "Gaussian-process model of a hybrid's correction to the bands, 3 runs: 1 s each on 4 vCPUs (AMD EPYC), summing to 3 s.", "HSE06+SOC single point with band energies, 2 runs (3 atoms, 100 k-points, light settings): 75 s (bands at 25 k-points) and 83 s (bands at 20 k-points) on 16 vCPUs (AMD EPYC).", "BoltzTraP2, band interpolation and Boltzmann transport (3 atoms, 8 bands, 554 irreducible k-points): 11 s on 4 vCPUs (AMD EPYC).", "BoltzTraP2, band interpolation and search for valleys (3 atoms, 8 bands, 554 irreducible k-points): 7 s on 4 vCPUs (AMD EPYC).", "Together these used 71 vCPU-minutes."]}}